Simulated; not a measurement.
{"material": "amorphous Dy₀.₈Zr₀.₂O₁.₆ on GaN", "family": "amorphous insulators on GaN and silicon carbide", "design": {"channel": "GaN", "host": "Dy", "guest": "Zr", "share": 0.2, "nitrogen": 0}, "what": "one periodic stack of amorphous Dy₀.₈Zr₀.₂O₁.₆ and GaN(0001), with two interfaces", "formula": "Dy32Ga120Zr8H18N120O73", "method": "Quenched from the melt with the learned potential PET-MAD, and partly relaxed in r²SCAN (our DFT code) with the channel's inner planes held. The barriers use this stack's line-up, HSE06 edges for the channel, and dielectric-dependent PBE0 edges for the vibrating glass. The channel is two mirrored halves, whose backs are capped with hydrogen and face each other across a gap.", "check_against_measurements": {"summary": "Barriers for holes were compared with 18 photoemission values from three groups, mostly of simple oxides on GaN. A change of insulator within one group's values was 0.63 eV off, against 1.03 eV for predicting no change, but among the metal oxides alone it was hardly better than predicting no change. Barriers for electrons failed the same check (1.6 eV off, no better than no change), and oxynitrides, the interface's own dipole and the other properties are unchecked.", "properties": {"barrier for holes": {"bar": "missed, with an error in a change of 0.63 eV, where 0.5 was allowed and predicting no change gives 1.03", "least_change_taken_as_resolved": "0.65 eV"}}, "failed": {"barrier for electrons": "an error in a change of 1.63 eV, against a bar of 0.50 and 1.60 for predicting no change"}}, "known_limit": "Against 12 measured cases on GaN and SiC, ten of this method's conduction edges were within about 0.8 eV, as often high as low. MgO's was about 3 eV too low, and that of an oxide of Al and Ti 1.5 eV too high. So a change in the barrier for electrons between insulators was no better than predicting none. Where our DFT code holds a lanthanide's 4f shell in the core, it uses pslibrary's PAW files with an added f projector. That projector was set by agreement with VASP, so a repeat in VASP isn't wholly independent.", "caveats": ["The learned potential treated Dy as Y. DFT has Dy with its 4f shell in the core, so the edges leave out any 4f levels.", "By our own rule, a cell is partly crystallised if its cations' strongest Bragg peak is over half a perfect crystal's. Glassy ones have 0.15 to 0.4 of it, and some lie between.", "The hybrid's gaps of these glasses can miss those of real films by about 2 eV either way. Silica's is 9.9 eV against a measured 8.9 (Afanas'ev and Stesmans, 2000), and MgO's barriers on GaN are 2.3 eV for holes and 0.1 for electrons, against a measured 1.2 and 2.8 (Supardan and colleagues, 2019)."], "quench_ps": 13.8, "partly_crystallised": false, "strongest_bragg_peak_of_the_cations": 0.426, "barriers_ev": {"electrons": 0.92, "holes": 1.792}, "r2scan_gap_at_one_k_point_ev": 2.38, "largest_force_left_ev_angstrom": 0.057, "structure_from_learned_potential": {"lattice_angstrom": [[9.567, 5.524, 0.0], [-9.567, 5.524, 0.0], [0.0, 0.0, 45.358]], "sites_fractional": [["Ga", 0.0096, 0.5024, 0.6195], ["Ga", 0.1686, 0.8339, 0.6185], ["Ga", 0.9967, 0.9994, 0.6192], ["Ga", 0.1655, 0.3292, 0.6198], ["Ga", 0.3344, 0.6681, 0.6191], ["Ga", 0.3316, 0.1631, 0.6182], ["Ga", 0.5015, 0.4974, 0.6198], ["Ga", 0.6695, 0.831, 0.6164], ["Ga", 0.5001, 0.998, 0.6178], ["Ga", 0.6643, 0.3283, 0.6188], ["Ga", 0.8379, 0.6634, 0.6183], ["Ga", 0.8331, 0.1692, 0.6158], ["N", 0.1705, 0.669, 0.6041], ["N", 0.3346, 0.9989, 0.6039], ["N", 0.1649, 0.1645, 0.6046], ["N", 0.3338, 0.4986, 0.6061], ["N", 0.5008, 0.8306, 0.604], ["N", 0.4996, 0.3316, 0.6049], ["N", 0.6685, 0.6611, 0.6043], ["N", 0.8336, 0.0009, 0.6037], ["N", 0.6645, 0.1652, 0.6033], ["N", 0.8359, 0.4945, 0.6052], ["N", 0.0004, 0.8341, 0.6048], ["N", 0.0047, 0.3353, 0.6041], ["Ga", 0.1672, 0.667, 0.5614], ["Ga", 0.3334, 0.9998, 0.5613], ["Ga", 0.1663, 0.1666, 0.5616], ["Ga", 0.3334, 0.4998, 0.5622], ["Ga", 0.4996, 0.8328, 0.5612], ["Ga", 0.5001, 0.3333, 0.5617], ["Ga", 0.6667, 0.6652, 0.5614], ["Ga", 0.8339, 0.0002, 0.5609], ["Ga", 0.6659, 0.1666, 0.5608], ["Ga", 0.8338, 0.4988, 0.5619], ["Ga", 0.0001, 0.8337, 0.5617], ["Ga", 0.0015, 0.3345, 0.5613], ["N", 0.0, 0.5, 0.5472], ["N", 0.1667, 0.8333, 0.5472], ["N", 0.0, 0.0, 0.5472], ["N", 0.1667, 0.3333, 0.5472], ["N", 0.3333, 0.6667, 0.5472], ["N", 0.3333, 0.1667, 0.5472], ["N", 0.5, 0.5, 0.5472], ["N", 0.6667, 0.8333, 0.5472], ["N", 0.5, 0.0, 0.5472], ["N", 0.6667, 0.3333, 0.5472], ["N", 0.8333, 0.6667, 0.5472], ["N", 0.8333, 0.1667, 0.5472], ["Ga", 0.0, 0.5, 0.5041], ["Ga", 0.1667, 0.8333, 0.5041], ["Ga", 0.0, 0.0, 0.5041], ["Ga", 0.1667, 0.3333, 0.5041], ["Ga", 0.3333, 0.6667, 0.5041], ["Ga", 0.3333, 0.1667, 0.5041], ["Ga", 0.5, 0.5, 0.5041], ["Ga", 0.6667, 0.8333, 0.5041], ["Ga", 0.5, 0.0, 0.5041], ["Ga", 0.6667, 0.3333, 0.5041], ["Ga", 0.8333, 0.6667, 0.5041], ["Ga", 0.8333, 0.1667, 0.5041], ["N", 0.1667, 0.6667, 0.49], ["N", 0.3333, 1.0, 0.49], ["N", 0.1667, 0.1667, 0.49], ["N", 0.3333, 0.5, 0.49], ["N", 0.5, 0.8333, 0.49], ["N", 0.5, 0.3333, 0.49], ["N", 0.6667, 0.6667, 0.49], ["N", 0.8333, 1.0, 0.49], ["N", 0.6667, 0.1667, 0.49], ["N", 0.8333, 0.5, 0.49], ["N", 0.0, 0.8333, 0.49], ["N", 1.0, 0.3333, 0.49], ["Ga", 0.1667, 0.6667, 0.4468], ["Ga", 0.3333, 1.0, 0.4468], ["Ga", 0.1667, 0.1667, 0.4468], ["Ga", 0.3333, 0.5, 0.4468], ["Ga", 0.5, 0.8333, 0.4468], ["Ga", 0.5, 0.3333, 0.4468], ["Ga", 0.6667, 0.6667, 0.4468], ["Ga", 0.8333, 1.0, 0.4468], ["Ga", 0.6667, 0.1667, 0.4468], ["Ga", 0.8333, 0.5, 0.4468], ["Ga", 0.0, 0.8333, 0.4468], ["Ga", 1.0, 0.3333, 0.4468], ["N", 0.0, 0.5, 0.4327], ["N", 0.1667, 0.8333, 0.4327], ["N", 0.0, 0.0, 0.4327], ["N", 0.1667, 0.3333, 0.4327], ["N", 0.3333, 0.6667, 0.4327], ["N", 0.3333, 0.1667, 0.4327], ["N", 0.5, 0.5, 0.4327], ["N", 0.6667, 0.8333, 0.4327], ["N", 0.5, 0.0, 0.4327], ["N", 0.6667, 0.3333, 0.4327], ["N", 0.8333, 0.6667, 0.4327], ["N", 0.8333, 0.1667, 0.4327], ["Ga", 0.0, 0.5, 0.3895], ["Ga", 0.1667, 0.8333, 0.3895], ["Ga", 0.0, 0.0, 0.3895], ["Ga", 0.1667, 0.3333, 0.3895], ["Ga", 0.3333, 0.6667, 0.3895], ["Ga", 0.3333, 0.1667, 0.3895], ["Ga", 0.5, 0.5, 0.3895], ["Ga", 0.6667, 0.8333, 0.3895], ["Ga", 0.5, 0.0, 0.3895], ["Ga", 0.6667, 0.3333, 0.3895], ["Ga", 0.8333, 0.6667, 0.3895], ["Ga", 0.8333, 0.1667, 0.3895], ["N", 0.1667, 0.6667, 0.3754], ["N", 0.3333, 1.0, 0.3754], ["N", 0.1667, 0.1667, 0.3754], ["N", 0.3333, 0.5, 0.3754], ["N", 0.5, 0.8333, 0.3754], ["N", 0.5, 0.3333, 0.3754], ["N", 0.6667, 0.6667, 0.3754], ["N", 0.8333, 1.0, 0.3754], ["N", 0.6667, 0.1667, 0.3754], ["N", 0.8333, 0.5, 0.3754], ["N", 0.0, 0.8333, 0.3754], ["N", 1.0, 0.3333, 0.3754], ["H", 0.3333, 1.0, 0.3529], ["H", 0.1667, 0.1667, 0.3529], ["H", 0.3333, 0.5, 0.3529], ["H", 0.5, 0.8333, 0.3529], ["H", 0.6667, 0.6667, 0.3529], ["H", 0.6667, 0.1667, 0.3529], ["H", 0.8333, 0.5, 0.3529], ["H", 0.0, 0.8333, 0.3529], ["H", 1.0, 0.3333, 0.3529], ["Ga", 0.9971, 0.4952, 0.0006], ["Ga", 0.1651, 0.8267, 0.9982], ["Ga", 0.0027, 0.9952, 0.9992], ["Ga", 0.167, 0.3358, 0.0036], ["Ga", 0.3376, 0.6691, 0.9996], ["Ga", 0.3315, 0.1627, 0.9995], ["Ga", 0.5028, 0.499, 0.0001], ["Ga", 0.6669, 0.8337, 0.0002], ["Ga", 0.4994, 0.0027, 0.9994], ["Ga", 0.6663, 0.3321, 0.999], ["Ga", 0.8344, 0.663, 0.0002], ["Ga", 0.8356, 0.1645, 0.0004], ["N", 0.1669, 0.663, 0.0134], ["N", 0.3286, 0.9949, 0.0137], ["N", 0.1658, 0.1649, 0.0141], ["N", 0.3376, 0.5019, 0.0145], ["N", 0.5019, 0.8362, 0.0144], ["N", 0.4988, 0.3301, 0.0137], ["N", 0.6686, 0.6665, 0.0138], ["N", 0.8371, 0.9981, 0.0136], ["N", 0.6693, 0.1671, 0.0136], ["N", 0.8308, 0.497, 0.0147], ["N", 0.0011, 0.8304, 0.0136], ["N", 0.9978, 0.3315, 0.0156], ["Ga", 0.167, 0.6666, 0.0567], ["Ga", 0.3326, 0.9989, 0.0567], ["Ga", 0.1666, 0.1657, 0.0572], ["Ga", 0.3347, 0.5012, 0.0574], ["Ga", 0.5003, 0.8341, 0.057], ["Ga", 0.5, 0.3328, 0.0568], ["Ga", 0.6671, 0.6668, 0.057], ["Ga", 0.8342, 0.9999, 0.0569], ["Ga", 0.667, 0.1669, 0.0568], ["Ga", 0.8327, 0.4994, 0.0572], ["Ga", 0.0005, 0.8331, 0.0568], ["Ga", 0.999, 0.3332, 0.0579], ["N", 0.0, 0.5, 0.0714], ["N", 0.1667, 0.8333, 0.0714], ["N", 0.0, 0.0, 0.0714], ["N", 0.1667, 0.3333, 0.0714], ["N", 0.3333, 0.6667, 0.0714], ["N", 0.3333, 0.1667, 0.0714], ["N", 0.5, 0.5, 0.0714], ["N", 0.6667, 0.8333, 0.0714], ["N", 0.5, 0.0, 0.0714], ["N", 0.6667, 0.3333, 0.0714], ["N", 0.8333, 0.6667, 0.0714], ["N", 0.8333, 0.1667, 0.0714], ["Ga", 0.0, 0.5, 0.1145], ["Ga", 0.1667, 0.8333, 0.1145], ["Ga", 0.0, 0.0, 0.1145], ["Ga", 0.1667, 0.3333, 0.1145], ["Ga", 0.3333, 0.6667, 0.1145], ["Ga", 0.3333, 0.1667, 0.1145], ["Ga", 0.5, 0.5, 0.1145], ["Ga", 0.6667, 0.8333, 0.1145], ["Ga", 0.5, 0.0, 0.1145], ["Ga", 0.6667, 0.3333, 0.1145], ["Ga", 0.8333, 0.6667, 0.1145], ["Ga", 0.8333, 0.1667, 0.1145], ["N", 0.1667, 0.6667, 0.1286], ["N", 0.3333, 1.0, 0.1286], ["N", 0.1667, 0.1667, 0.1286], ["N", 0.3333, 0.5, 0.1286], ["N", 0.5, 0.8333, 0.1286], ["N", 0.5, 0.3333, 0.1286], ["N", 0.6667, 0.6667, 0.1286], ["N", 0.8333, 1.0, 0.1286], ["N", 0.6667, 0.1667, 0.1286], ["N", 0.8333, 0.5, 0.1286], ["N", 0.0, 0.8333, 0.1286], ["N", 1.0, 0.3333, 0.1286], ["Ga", 0.1667, 0.6667, 0.1718], ["Ga", 0.3333, 1.0, 0.1718], ["Ga", 0.1667, 0.1667, 0.1718], ["Ga", 0.3333, 0.5, 0.1718], ["Ga", 0.5, 0.8333, 0.1718], ["Ga", 0.5, 0.3333, 0.1718], ["Ga", 0.6667, 0.6667, 0.1718], ["Ga", 0.8333, 1.0, 0.1718], ["Ga", 0.6667, 0.1667, 0.1718], ["Ga", 0.8333, 0.5, 0.1718], ["Ga", 0.0, 0.8333, 0.1718], ["Ga", 1.0, 0.3333, 0.1718], ["N", 0.0, 0.5, 0.1859], ["N", 0.1667, 0.8333, 0.1859], ["N", 0.0, 0.0, 0.1859], ["N", 0.1667, 0.3333, 0.1859], ["N", 0.3333, 0.6667, 0.1859], ["N", 0.3333, 0.1667, 0.1859], ["N", 0.5, 0.5, 0.1859], ["N", 0.6667, 0.8333, 0.1859], ["N", 0.5, 0.0, 0.1859], ["N", 0.6667, 0.3333, 0.1859], ["N", 0.8333, 0.6667, 0.1859], ["N", 0.8333, 0.1667, 0.1859], ["Ga", 0.0, 0.5, 0.229], ["Ga", 0.1667, 0.8333, 0.229], ["Ga", 0.0, 0.0, 0.229], ["Ga", 0.1667, 0.3333, 0.229], ["Ga", 0.3333, 0.6667, 0.229], ["Ga", 0.3333, 0.1667, 0.229], ["Ga", 0.5, 0.5, 0.229], ["Ga", 0.6667, 0.8333, 0.229], ["Ga", 0.5, 0.0, 0.229], ["Ga", 0.6667, 0.3333, 0.229], ["Ga", 0.8333, 0.6667, 0.229], ["Ga", 0.8333, 0.1667, 0.229], ["N", 0.1667, 0.6667, 0.2432], ["N", 0.3333, 1.0, 0.2432], ["N", 0.1667, 0.1667, 0.2432], ["N", 0.3333, 0.5, 0.2432], ["N", 0.5, 0.8333, 0.2432], ["N", 0.5, 0.3333, 0.2432], ["N", 0.6667, 0.6667, 0.2432], ["N", 0.8333, 1.0, 0.2432], ["N", 0.6667, 0.1667, 0.2432], ["N", 0.8333, 0.5, 0.2432], ["N", 0.0, 0.8333, 0.2432], ["N", 1.0, 0.3333, 0.2432], ["H", 0.3333, 1.0, 0.2656], ["H", 0.1667, 0.1667, 0.2656], ["H", 0.3333, 0.5, 0.2656], ["H", 0.5, 0.8333, 0.2656], ["H", 0.6667, 0.6667, 0.2656], ["H", 0.6667, 0.1667, 0.2656], ["H", 0.8333, 0.5, 0.2656], ["H", 0.0, 0.8333, 0.2656], ["H", 1.0, 0.3333, 0.2656], ["Dy", 0.9279, 0.2143, 0.8122], ["O", 0.8455, 0.6468, 0.6588], ["O", 0.7468, 0.5353, 0.7717], ["O", 0.6534, 0.3136, 0.6605], ["O", 0.6602, 0.3304, 0.958], ["Dy", 0.6693, 0.1473, 0.6867], ["Dy", 0.77, 0.0143, 0.8732], ["O", 0.9684, 0.4829, 0.9605], ["O", 0.2321, 0.5574, 0.7824], ["O", 0.8125, 0.7888, 0.7253], ["O", 0.1236, 0.7457, 0.8976], ["O", 0.0232, 0.599, 0.8418], ["Dy", 0.6958, 0.6907, 0.9322], ["O", 0.6423, 0.0797, 0.9003], ["O", 0.3407, 0.6758, 0.6609], ["Zr", 0.0351, 0.1742, 0.9402], ["Dy", 0.7073, 0.3267, 0.7489], ["O", 0.218, 0.5539, 0.7203], ["O", 0.6447, 0.8209, 0.899], ["O", 0.7671, 0.03, 0.7817], ["O", 0.1562, 0.3492, 0.9631], ["O", 0.5159, 0.9935, 0.658], ["Zr", 0.9821, 0.632, 0.9333], ["Zr", 0.2372, 0.2306, 0.7509], ["O", 0.7393, 0.0031, 0.7101], ["Dy", 0.4701, 0.2971, 0.6899], ["O", 0.5167, 0.6654, 0.7128], ["O", 0.6751, 0.8153, 0.6564], ["O", 0.5827, 0.7198, 0.773], ["O", 0.8358, 0.1937, 0.6558], ["O", 0.416, 0.3729, 0.7803], ["Dy", 0.4883, 0.3109, 0.9308], ["Dy", 0.1164, 0.5276, 0.8747], ["Dy", 0.9695, 0.1685, 0.6847], ["O", 0.8259, 0.6833, 0.8376], ["Dy", 0.329, 0.4946, 0.9351], ["O", 0.1421, 0.8028, 0.9568], ["Dy", 0.954, 0.7334, 0.7487], ["O", 0.079, 0.9669, 0.885], ["O", 0.1466, 0.8597, 0.723], ["Dy", 0.8436, 0.5072, 0.8114], ["O", 0.2884, 0.1342, 0.7188], ["Dy", 0.0442, 0.4698, 0.7514], ["O", 0.1105, 0.353, 0.8454], ["O", 0.624, 0.3576, 0.8335], ["Dy", 0.1346, 0.1849, 0.8715], ["O", 0.5213, 0.5673, 0.8355], ["O", 0.8502, 0.3066, 0.7167], ["Dy", 0.4768, 0.6846, 0.8678], ["Dy", 0.3631, 0.0076, 0.744], ["Dy", 0.6588, 0.5188, 0.868], ["O", 0.9788, 0.5843, 0.7211], ["Dy", 0.5699, 0.5421, 0.7487], ["O", 0.4494, 0.0746, 0.8346], ["Dy", 0.5292, 0.8361, 0.6839], ["O", 0.6685, 0.4755, 0.713], ["O", 0.2661, 0.0925, 0.7773], ["O", 0.3607, 0.6786, 0.9594], ["O", 0.0392, 0.5279, 0.6598], ["O", 0.8626, 0.1698, 0.9592], ["Dy", 0.5778, 0.0089, 0.8076], ["O", 0.8458, 0.667, 0.8988], ["Dy", 0.8519, 0.4753, 0.6824], ["Zr", 0.4472, 0.2309, 0.8094], ["Dy", 0.7166, 0.7758, 0.8112], ["O", 0.2264, 0.2669, 0.9143], ["Dy", 0.2097, 0.9861, 0.9275], ["O", 0.3258, 0.156, 0.959], ["Zr", 0.563, 0.1654, 0.8727], ["O", 0.1401, 0.8619, 0.828], ["O", 0.4997, 0.4899, 0.6616], ["O", 0.2798, 0.2202, 0.8328], ["Dy", 0.0935, 0.0159, 0.8093], ["O", 0.3945, 0.852, 0.7187], ["O", 0.0251, 0.0033, 0.9567], ["O", 0.737, 0.1565, 0.8417], ["O", 0.0265, 0.115, 0.7297], ["O", 0.9889, 0.01, 0.6604], ["O", 0.4988, 0.0146, 0.9595], ["O", 0.1151, 0.2472, 0.7847], ["O", 0.3099, 0.6133, 0.8996], ["Zr", 0.2015, 0.7226, 0.811], ["O", 0.3218, 0.1541, 0.6584], ["Dy", 0.1796, 0.707, 0.6925], ["O", 0.3699, 0.8567, 0.7834], ["Dy", 0.7928, 0.2851, 0.9307], ["O", 0.3654, 0.3898, 0.7234], ["O", 0.5462, 0.1679, 0.7789], ["Dy", 0.2955, 0.4422, 0.8139], ["O", 0.9515, 0.162, 0.9], ["O", 0.8434, 0.6615, 0.959], ["O", 0.9437, 0.0438, 0.8381], ["O", 0.8703, 0.35, 0.7846], ["O", 0.9175, 0.883, 0.7796], ["Dy", 0.5162, 0.8684, 0.9351], ["Dy", 0.7004, 0.6741, 0.6843], ["O", 0.1728, 0.8422, 0.6588], ["Zr", 0.8326, 0.9658, 0.7453], ["O", 0.6668, 0.8357, 0.9596], ["Dy", 0.15, 0.9918, 0.6843], ["O", 0.5108, 0.5012, 0.9587], ["O", 0.0414, 0.6429, 0.7814], ["O", 0.6535, 0.3454, 0.8951], ["O", 0.5217, 0.5249, 0.9014], ["O", 0.6171, 0.8661, 0.8375], ["O", 0.9465, 0.4632, 0.9053], ["Dy", 0.3197, 0.4934, 0.6859], ["O", 0.5441, 0.1786, 0.7189], ["Dy", 0.3952, 0.7068, 0.7515], ["Zr", 0.0108, 0.7765, 0.8672], ["O", 0.3978, 0.1169, 0.8991], ["O", 0.2956, 0.6511, 0.8385], ["O", 0.1571, 0.32, 0.6613]]}, "structure_after_r2scan": {"lattice_angstrom": [[9.567, 5.524, 0.0], [-9.567, 5.524, 0.0], [0.0, 0.0, 45.358]], "sites_fractional": [["Ga", 0.0082, 0.5033, 0.6198], ["Ga", 0.1677, 0.8351, 0.6186], ["Ga", 0.9954, 0.0004, 0.6189], ["Ga", 0.1639, 0.3295, 0.6198], ["Ga", 0.333, 0.6694, 0.6192], ["Ga", 0.3305, 0.1637, 0.6183], ["Ga", 0.4997, 0.4984, 0.6201], ["Ga", 0.6679, 0.832, 0.6168], ["Ga", 0.4993, 0.9993, 0.6178], ["Ga", 0.6624, 0.3291, 0.6191], ["Ga", 0.8368, 0.6647, 0.6187], ["Ga", 0.8318, 0.171, 0.6164], ["N", 0.1691, 0.67, 0.6043], ["N", 0.3336, 0.9998, 0.604], ["N", 0.164, 0.1652, 0.6046], ["N", 0.3323, 0.4996, 0.6063], ["N", 0.4997, 0.8317, 0.6041], ["N", 0.4983, 0.3328, 0.605], ["N", 0.6675, 0.6623, 0.6047], ["N", 0.8321, 0.0023, 0.604], ["N", 0.6637, 0.1667, 0.6034], ["N", 0.8347, 0.4955, 0.6056], ["N", 0.9993, 0.8349, 0.605], ["N", 0.0035, 0.3364, 0.6043], ["Ga", 0.167, 0.6672, 0.5615], ["Ga", 0.3334, 1.0, 0.5613], ["Ga", 0.1662, 0.1667, 0.5616], ["Ga", 0.3332, 0.4999, 0.5623], ["Ga", 0.4995, 0.833, 0.5613], ["Ga", 0.4999, 0.3335, 0.5618], ["Ga", 0.6666, 0.6653, 0.5616], ["Ga", 0.8336, 0.0004, 0.5611], ["Ga", 0.6659, 0.1668, 0.5609], ["Ga", 0.8337, 0.499, 0.5621], ["Ga", 0.0, 0.8338, 0.5617], ["Ga", 0.0013, 0.3346, 0.5615], ["N", 0.0, 0.5, 0.5472], ["N", 0.1667, 0.8333, 0.5472], ["N", 0.0, 0.0, 0.5472], ["N", 0.1667, 0.3333, 0.5472], ["N", 0.3333, 0.6667, 0.5472], ["N", 0.3333, 0.1667, 0.5472], ["N", 0.5, 0.5, 0.5472], ["N", 0.6667, 0.8333, 0.5472], ["N", 0.5, 0.0, 0.5472], ["N", 0.6667, 0.3333, 0.5472], ["N", 0.8333, 0.6667, 0.5472], ["N", 0.8333, 0.1667, 0.5472], ["Ga", 0.0, 0.5, 0.5041], ["Ga", 0.1667, 0.8333, 0.5041], ["Ga", 0.0, 0.0, 0.5041], ["Ga", 0.1667, 0.3333, 0.5041], ["Ga", 0.3333, 0.6667, 0.5041], ["Ga", 0.3333, 0.1667, 0.5041], ["Ga", 0.5, 0.5, 0.5041], ["Ga", 0.6667, 0.8333, 0.5041], ["Ga", 0.5, 0.0, 0.5041], ["Ga", 0.6667, 0.3333, 0.5041], ["Ga", 0.8333, 0.6667, 0.5041], ["Ga", 0.8333, 0.1667, 0.5041], ["N", 0.1667, 0.6667, 0.49], ["N", 0.3333, 1.0, 0.49], ["N", 0.1667, 0.1667, 0.49], ["N", 0.3333, 0.5, 0.49], ["N", 0.5, 0.8333, 0.49], ["N", 0.5, 0.3333, 0.49], ["N", 0.6667, 0.6667, 0.49], ["N", 0.8333, 1.0, 0.49], ["N", 0.6667, 0.1667, 0.49], ["N", 0.8333, 0.5, 0.49], ["N", 0.0, 0.8333, 0.49], ["N", 1.0, 0.3333, 0.49], ["Ga", 0.1667, 0.6667, 0.4468], ["Ga", 0.3333, 1.0, 0.4468], ["Ga", 0.1667, 0.1667, 0.4468], ["Ga", 0.3333, 0.5, 0.4468], ["Ga", 0.5, 0.8333, 0.4468], ["Ga", 0.5, 0.3333, 0.4468], ["Ga", 0.6667, 0.6667, 0.4468], ["Ga", 0.8333, 1.0, 0.4468], ["Ga", 0.6667, 0.1667, 0.4468], ["Ga", 0.8333, 0.5, 0.4468], ["Ga", 0.0, 0.8333, 0.4468], ["Ga", 1.0, 0.3333, 0.4468], ["N", 0.0, 0.5, 0.4327], ["N", 0.1667, 0.8333, 0.4327], ["N", 0.0, 0.0, 0.4327], ["N", 0.1667, 0.3333, 0.4327], ["N", 0.3333, 0.6667, 0.4327], ["N", 0.3333, 0.1667, 0.4327], ["N", 0.5, 0.5, 0.4327], ["N", 0.6667, 0.8333, 0.4327], ["N", 0.5, 0.0, 0.4327], ["N", 0.6667, 0.3333, 0.4327], ["N", 0.8333, 0.6667, 0.4327], ["N", 0.8333, 0.1667, 0.4327], ["Ga", 0.0, 0.5, 0.3895], ["Ga", 0.1667, 0.8333, 0.3895], ["Ga", 0.0, 0.0, 0.3895], ["Ga", 0.1667, 0.3333, 0.3895], ["Ga", 0.3333, 0.6667, 0.3895], ["Ga", 0.3333, 0.1667, 0.3895], ["Ga", 0.5, 0.5, 0.3895], ["Ga", 0.6667, 0.8333, 0.3895], ["Ga", 0.5, 0.0, 0.3895], ["Ga", 0.6667, 0.3333, 0.3895], ["Ga", 0.8333, 0.6667, 0.3895], ["Ga", 0.8333, 0.1667, 0.3895], ["N", 0.1667, 0.6667, 0.3754], ["N", 0.3333, 1.0, 0.3754], ["N", 0.1667, 0.1667, 0.3754], ["N", 0.3333, 0.5, 0.3754], ["N", 0.5, 0.8333, 0.3754], ["N", 0.5, 0.3333, 0.3754], ["N", 0.6667, 0.6667, 0.3754], ["N", 0.8333, 1.0, 0.3754], ["N", 0.6667, 0.1667, 0.3754], ["N", 0.8333, 0.5, 0.3754], ["N", 0.0, 0.8333, 0.3754], ["N", 1.0, 0.3333, 0.3754], ["H", 0.3333, 1.0, 0.3529], ["H", 0.1667, 0.1667, 0.3529], ["H", 0.3333, 0.5, 0.3529], ["H", 0.5, 0.8333, 0.3529], ["H", 0.6667, 0.6667, 0.3529], ["H", 0.6667, 0.1667, 0.3529], ["H", 0.8333, 0.5, 0.3529], ["H", 0.0, 0.8333, 0.3529], ["H", 1.0, 0.3333, 0.3529], ["Ga", 0.9969, 0.4973, 0.0005], ["Ga", 0.1654, 0.8291, 0.9979], ["Ga", 0.0025, 0.9975, 0.9991], ["Ga", 0.1667, 0.3372, 0.0035], ["Ga", 0.3376, 0.6712, 0.9996], ["Ga", 0.3314, 0.1636, 0.9993], ["Ga", 0.5022, 0.5003, 0.0], ["Ga", 0.667, 0.8355, 0.0002], ["Ga", 0.5015, 0.0055, 0.9997], ["Ga", 0.6661, 0.3342, 0.999], ["Ga", 0.8345, 0.6654, 0.0001], ["Ga", 0.8353, 0.1671, 0.0006], ["N", 0.1669, 0.6651, 0.0133], ["N", 0.3296, 0.9964, 0.0135], ["N", 0.1659, 0.1665, 0.014], ["N", 0.3373, 0.5036, 0.0143], ["N", 0.5022, 0.8378, 0.0145], ["N", 0.4984, 0.3315, 0.0136], ["N", 0.6684, 0.6679, 0.0137], ["N", 0.8372, 0.0003, 0.0136], ["N", 0.6703, 0.1704, 0.014], ["N", 0.8308, 0.4993, 0.0146], ["N", 0.0016, 0.8329, 0.0134], ["N", 0.9983, 0.3338, 0.0156], ["Ga", 0.1669, 0.6669, 0.0566], ["Ga", 0.3326, 0.999, 0.0566], ["Ga", 0.1666, 0.1659, 0.0571], ["Ga", 0.3347, 0.5014, 0.0574], ["Ga", 0.5003, 0.8342, 0.0571], ["Ga", 0.4999, 0.3329, 0.0568], ["Ga", 0.6671, 0.6669, 0.0569], ["Ga", 0.8341, 0.0001, 0.0569], ["Ga", 0.6671, 0.1674, 0.0569], ["Ga", 0.8325, 0.4996, 0.0572], ["Ga", 0.0006, 0.8334, 0.0568], ["Ga", 0.999, 0.3335, 0.0579], ["N", 0.0, 0.5, 0.0714], ["N", 0.1667, 0.8333, 0.0714], ["N", 0.0, 0.0, 0.0714], ["N", 0.1667, 0.3333, 0.0714], ["N", 0.3333, 0.6667, 0.0714], ["N", 0.3333, 0.1667, 0.0714], ["N", 0.5, 0.5, 0.0714], ["N", 0.6667, 0.8333, 0.0714], ["N", 0.5, 0.0, 0.0714], ["N", 0.6667, 0.3333, 0.0714], ["N", 0.8333, 0.6667, 0.0714], ["N", 0.8333, 0.1667, 0.0714], ["Ga", 0.0, 0.5, 0.1145], ["Ga", 0.1667, 0.8333, 0.1145], ["Ga", 0.0, 0.0, 0.1145], ["Ga", 0.1667, 0.3333, 0.1145], ["Ga", 0.3333, 0.6667, 0.1145], ["Ga", 0.3333, 0.1667, 0.1145], ["Ga", 0.5, 0.5, 0.1145], ["Ga", 0.6667, 0.8333, 0.1145], ["Ga", 0.5, 0.0, 0.1145], ["Ga", 0.6667, 0.3333, 0.1145], ["Ga", 0.8333, 0.6667, 0.1145], ["Ga", 0.8333, 0.1667, 0.1145], ["N", 0.1667, 0.6667, 0.1286], ["N", 0.3333, 1.0, 0.1286], ["N", 0.1667, 0.1667, 0.1286], ["N", 0.3333, 0.5, 0.1286], ["N", 0.5, 0.8333, 0.1286], ["N", 0.5, 0.3333, 0.1286], ["N", 0.6667, 0.6667, 0.1286], ["N", 0.8333, 1.0, 0.1286], ["N", 0.6667, 0.1667, 0.1286], ["N", 0.8333, 0.5, 0.1286], ["N", 0.0, 0.8333, 0.1286], ["N", 1.0, 0.3333, 0.1286], ["Ga", 0.1667, 0.6667, 0.1718], ["Ga", 0.3333, 1.0, 0.1718], ["Ga", 0.1667, 0.1667, 0.1718], ["Ga", 0.3333, 0.5, 0.1718], ["Ga", 0.5, 0.8333, 0.1718], ["Ga", 0.5, 0.3333, 0.1718], ["Ga", 0.6667, 0.6667, 0.1718], ["Ga", 0.8333, 1.0, 0.1718], ["Ga", 0.6667, 0.1667, 0.1718], ["Ga", 0.8333, 0.5, 0.1718], ["Ga", 0.0, 0.8333, 0.1718], ["Ga", 1.0, 0.3333, 0.1718], ["N", 0.0, 0.5, 0.1859], ["N", 0.1667, 0.8333, 0.1859], ["N", 0.0, 0.0, 0.1859], ["N", 0.1667, 0.3333, 0.1859], ["N", 0.3333, 0.6667, 0.1859], ["N", 0.3333, 0.1667, 0.1859], ["N", 0.5, 0.5, 0.1859], ["N", 0.6667, 0.8333, 0.1859], ["N", 0.5, 0.0, 0.1859], ["N", 0.6667, 0.3333, 0.1859], ["N", 0.8333, 0.6667, 0.1859], ["N", 0.8333, 0.1667, 0.1859], ["Ga", 0.0, 0.5, 0.229], ["Ga", 0.1667, 0.8333, 0.229], ["Ga", 0.0, 0.0, 0.229], ["Ga", 0.1667, 0.3333, 0.229], ["Ga", 0.3333, 0.6667, 0.229], ["Ga", 0.3333, 0.1667, 0.229], ["Ga", 0.5, 0.5, 0.229], ["Ga", 0.6667, 0.8333, 0.229], ["Ga", 0.5, 0.0, 0.229], ["Ga", 0.6667, 0.3333, 0.229], ["Ga", 0.8333, 0.6667, 0.229], ["Ga", 0.8333, 0.1667, 0.229], ["N", 0.1667, 0.6667, 0.2432], ["N", 0.3333, 1.0, 0.2432], ["N", 0.1667, 0.1667, 0.2432], ["N", 0.3333, 0.5, 0.2432], ["N", 0.5, 0.8333, 0.2432], ["N", 0.5, 0.3333, 0.2432], ["N", 0.6667, 0.6667, 0.2432], ["N", 0.8333, 1.0, 0.2432], ["N", 0.6667, 0.1667, 0.2432], ["N", 0.8333, 0.5, 0.2432], ["N", 0.0, 0.8333, 0.2432], ["N", 1.0, 0.3333, 0.2432], ["H", 0.3333, 1.0, 0.2656], ["H", 0.1667, 0.1667, 0.2656], ["H", 0.3333, 0.5, 0.2656], ["H", 0.5, 0.8333, 0.2656], ["H", 0.6667, 0.6667, 0.2656], ["H", 0.6667, 0.1667, 0.2656], ["H", 0.8333, 0.5, 0.2656], ["H", 0.0, 0.8333, 0.2656], ["H", 1.0, 0.3333, 0.2656], ["Dy", 0.9197, 0.2175, 0.812], ["O", 0.8409, 0.6494, 0.6593], ["O", 0.7397, 0.5399, 0.7716], ["O", 0.6481, 0.3157, 0.6608], ["O", 0.6565, 0.334, 0.958], ["Dy", 0.6648, 0.1501, 0.6872], ["Dy", 0.7631, 0.0177, 0.8729], ["O", 0.9666, 0.4864, 0.9606], ["O", 0.2227, 0.5652, 0.783], ["O", 0.7996, 0.7866, 0.7261], ["O", 0.117, 0.7482, 0.8977], ["O", 0.0147, 0.6008, 0.8418], ["Dy", 0.6901, 0.6899, 0.9322], ["O", 0.6374, 0.0831, 0.9001], ["O", 0.3361, 0.6785, 0.661], ["Zr", 0.0304, 0.1771, 0.9399], ["Dy", 0.6982, 0.3311, 0.7489], ["O", 0.2111, 0.5552, 0.7208], ["O", 0.6405, 0.8231, 0.8989], ["O", 0.7591, 0.0308, 0.7821], ["O", 0.1553, 0.35, 0.9631], ["O", 0.5133, 0.9972, 0.6578], ["Zr", 0.9784, 0.6338, 0.9334], ["Zr", 0.2295, 0.2353, 0.7511], ["O", 0.7323, 0.0048, 0.7101], ["Dy", 0.4639, 0.2996, 0.6903], ["O", 0.5088, 0.6675, 0.7129], ["O", 0.6689, 0.8164, 0.6567], ["O", 0.573, 0.7229, 0.7735], ["O", 0.8335, 0.199, 0.6563], ["O", 0.4078, 0.3772, 0.7804], ["Dy", 0.4826, 0.3112, 0.9307], ["Dy", 0.1068, 0.526, 0.8744], ["Dy", 0.9657, 0.1676, 0.6844], ["O", 0.8188, 0.6883, 0.8376], ["Dy", 0.3257, 0.4958, 0.9347], ["O", 0.1409, 0.8074, 0.9566], ["Dy", 0.9465, 0.736, 0.7489], ["O", 0.0713, 0.9694, 0.8838], ["O", 0.1397, 0.8623, 0.7232], ["Dy", 0.8344, 0.5103, 0.8113], ["O", 0.2819, 0.1381, 0.719], ["Dy", 0.0346, 0.4705, 0.7518], ["O", 0.1012, 0.3543, 0.845], ["O", 0.6148, 0.3609, 0.8335], ["Dy", 0.127, 0.1878, 0.8712], ["O", 0.5144, 0.5708, 0.8359], ["O", 0.8416, 0.3105, 0.7176], ["Dy", 0.4692, 0.6871, 0.8679], ["Dy", 0.3558, 0.0115, 0.7443], ["Dy", 0.652, 0.5224, 0.8679], ["O", 0.973, 0.5871, 0.7212], ["Dy", 0.5634, 0.547, 0.7488], ["O", 0.4407, 0.0782, 0.8345], ["Dy", 0.5232, 0.8394, 0.6841], ["O", 0.6616, 0.4769, 0.7132], ["O", 0.2549, 0.0958, 0.7776], ["O", 0.3615, 0.6815, 0.9593], ["O", 0.0352, 0.5297, 0.6602], ["O", 0.8605, 0.1743, 0.9595], ["Dy", 0.569, 0.0129, 0.8075], ["O", 0.8393, 0.6678, 0.8985], ["Dy", 0.8469, 0.4769, 0.6825], ["Zr", 0.4375, 0.2339, 0.8095], ["Dy", 0.7098, 0.7825, 0.8113], ["O", 0.2219, 0.2639, 0.9143], ["Dy", 0.2014, 0.9887, 0.9266], ["O", 0.3239, 0.1534, 0.959], ["Zr", 0.5574, 0.169, 0.8724], ["O", 0.1332, 0.8628, 0.828], ["O", 0.4945, 0.4922, 0.6619], ["O", 0.2687, 0.2232, 0.832], ["Dy", 0.0851, 0.0138, 0.8101], ["O", 0.3866, 0.8544, 0.7188], ["O", 0.0229, 0.0081, 0.9566], ["O", 0.7279, 0.159, 0.8415], ["O", 0.0179, 0.1148, 0.7301], ["O", 0.9854, 0.0115, 0.6602], ["O", 0.5141, 0.024, 0.9601], ["O", 0.1084, 0.2642, 0.7832], ["O", 0.2987, 0.6084, 0.8992], ["Zr", 0.1933, 0.7219, 0.8107], ["O", 0.3184, 0.1552, 0.6584], ["Dy", 0.1732, 0.709, 0.6931], ["O", 0.3615, 0.8603, 0.7835], ["Dy", 0.7844, 0.2836, 0.9307], ["O", 0.3597, 0.3936, 0.7235], ["O", 0.5364, 0.1711, 0.7788], ["Dy", 0.2865, 0.447, 0.8137], ["O", 0.9465, 0.1671, 0.8997], ["O", 0.8406, 0.6646, 0.959], ["O", 0.9342, 0.047, 0.8376], ["O", 0.8588, 0.352, 0.7849], ["O", 0.9103, 0.8863, 0.7798], ["Dy", 0.516, 0.8712, 0.9352], ["Dy", 0.6928, 0.6743, 0.6846], ["O", 0.1699, 0.8445, 0.659], ["Zr", 0.8244, 0.967, 0.7455], ["O", 0.6649, 0.8366, 0.9596], ["Dy", 0.1467, 0.9942, 0.6841], ["O", 0.5075, 0.5022, 0.9586], ["O", 0.0296, 0.6432, 0.7815], ["O", 0.6452, 0.348, 0.8951], ["O", 0.5145, 0.5275, 0.9016], ["O", 0.6068, 0.8699, 0.8377], ["O", 0.9383, 0.4632, 0.9054], ["Dy", 0.3132, 0.4962, 0.686], ["O", 0.5366, 0.1801, 0.719], ["Dy", 0.3865, 0.7092, 0.7516], ["Zr", 0.0036, 0.7765, 0.867], ["O", 0.3925, 0.1165, 0.8991], ["O", 0.2873, 0.6519, 0.8387], ["O", 0.1532, 0.3202, 0.6613]]}, "definitions": "The barrier for holes is the channel's valence edge less the insulator's, and that for electrons is the insulator's conduction edge less the channel's. By our own rule, the glass's valence edge passes over one filled level for every 20 anions, which in oxides usually puts it 0.2 to 0.7 eV under the highest, and with nitrogen can put it further. Its conduction edge passes over up to as many empty levels that are spread over fewer than ten atoms.", "run_times": ["r²SCAN and HSE06 on the channel's crystal in our DFT code (4 atoms): 11 s on 16 vCPUs (Intel Xeon).", "melt, quench and vibrations of the glass with PET-MAD, 6 runs (104 atoms): 1,072 to 2,290 s each on 4 vCPUs (AMD EPYC, Intel Xeon).", "r²SCAN relaxation of the glass in our DFT code, 6 runs (104 atoms): 164 to 837 s each on 16 vCPUs (Intel Xeon).", "levels of the glass in our DFT code, once with HSE06 and twice with dielectric-dependent PBE0, 6 runs (104 atoms): 377 to 529 s each on 16 vCPUs (Intel Xeon).", "melt and quench of the insulator on the channel with PET-MAD, 10 runs (281 atoms): 565 to 1,528 s each on 16 vCPUs (AMD EPYC, Intel Xeon).", "r²SCAN relaxation of the stack in our DFT code, 10 runs (371 atoms): 270 to 709 s each on 16 vCPUs (AMD EPYC, Intel Xeon)."]}